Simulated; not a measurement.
{"formula": "IrSb2O6", "space_group": "P4_2/mnm", "property": "relaxed structure and formation energy", "method": {"name": "r²SCAN", "program": "dft", "known_error": "On oxides and halides in our tests, it missed measured formation enthalpies by 0.07 eV per atom and volumes by 1% on average. Its competing phases and elements may have used any of our builds. Put on one zero, their energies agreed within 0.13 meV per atom in nine of ten, but about one magnetic run in fifty ended in another state."}, "notes": ["A learned potential took the relaxation's first steps, and DFT finished it. No distortion of lower symmetry was looked for, except any that an order of spins or orbitals brings, so the crystal may be unstable against one.", "The values with spin–orbit coupling rest on a further run, with no atom moved. All the others leave it out.", "The hull is built from a list of measured and predicted phases of these elements, in the same method. Most of those were relaxed by a learned potential and then loosely by DFT, which in a few left the potential's cell as it was.", "In our tests the cohesive energies of 22 transition metals missed by 0.4 eV per atom on average, and a compound carries its elements' errors in proportion.", "The states at the Fermi level are averaged over about 0.1 eV.", "A label such as O1 counts that element's sites, in the structure's order.", "The formation energy is relative to fcc Ir, rhombohedral Sb and O₂ molecules.", "Our list of phases has no other structure of this formula, so none was compared."], "structure": {"cell": {"a": 4.734, "c": 9.684}, "sites": [["Ir", "2a", 0, 0, 0], ["Sb", "4e", 0, 0, 0.3341], ["O", "4f", 0.3063, 0.3063, 0], ["O", "8j", 0.3092, 0.3092, 0.3337]], "relaxed_in": "r²SCAN", "before_relaxation": {"source": "a guess, made by putting other elements into another crystal's structure, and relaxing or resizing it with learned potentials", "space_group": "P4_2/mnm", "cell": {"a": 4.743, "c": 9.639}, "sites": [["Ir", "2a", 0, 0, 0], ["Sb", "4e", 0, 0, 0.3337], ["O", "4f", 0.306, 0.306, 0], ["O", "8j", 0.3087, 0.3087, 0.3337]]}}, "values": {"formation_energy_eV_per_atom": -1.197, "energy_above_hull_meV_per_atom": 118, "cohesive_energy_eV_per_atom": 4.45, "band_gap_eV": 0.0, "states_at_fermi_level_per_eV_per_atom": 0.18, "unenhanced_sommerfeld_coefficient_mJ_per_K2_per_mol_of_atoms": 0.41, "density_g_per_cm3": 8.14, "volume_Å3_per_atom": 12.05, "magnetic_order": "none", "formation_energy_with_spin_orbit_eV_per_atom": -1.196, "band_gap_with_spin_orbit_eV": 0.0, "states_at_fermi_level_with_spin_orbit_per_eV_per_atom": 0.18, "dimensions_of_bonding": 3, "is_polar": false, "nearest_neighbours_Å": {"Ir–O": 2.05, "Sb–O": 2.06}, "neighbours": {"Ir": "6 O (2 at 2.05 and 4 at 2.06 Å) [IrO₆ octahedron, angles 77 to 103°]", "Sb": "6 O (2 at 2.06 and 4 at 2.07 Å) [SbO₆ octahedron, angles 76 to 103°]", "O1": "1 Ir at 2.05 Å and 2 Sb at 2.06 Å", "O2": "1 Ir at 2.06 Å and 2 Sb at 2.07 Å"}, "shortest_distances_of_other_pairs_Å": {"Sb–Sb": 3.21, "Ir–Sb": 3.24}, "lowest_mixture_of_other_formulas": [{"formula": "SbO2", "space_group": "C2/c", "share_of_atoms": 0.667, "formation_energy_eV_per_atom": -1.499, "structure_is_from": "the Materials Project"}, {"formula": "IrO2", "space_group": "P4_2/mnm", "share_of_atoms": 0.333, "formation_energy_eV_per_atom": -0.949, "structure_is_from": "the Materials Project"}], "energy_above_that_mixture_meV_per_atom": 118}, "notes_on_the_results": {"notes": ["Through its 6 O, Ir shares edges with 2 Sb, and corners with 8 Sb. Through its 6 O, Sb shares edges with 1 Ir and 1 Sb, and corners with 4 Ir and 4 Sb (Sb–O–Sb 128°).", "The relaxed crystal is itself among the listed phases, one built by analogy.", "No lower state came from starting with parallel spins.", "Its electrons could fill whole bands, but these overlap the next by at least 1.62 eV."]}, "run_times": {"relaxation_and_ground_state": ["The learned potential PET-MAD, first guess at the structure, which DFT may not use (18 atoms): 14 s on 4 vCPUs (Intel Xeon).", "r²SCAN single point, 5 runs (18 atoms): from 19 s (128 k-points, light settings) to 44 s (432 k-points) on 4 vCPUs (Intel Xeon), summing to 2.7 min.", "r²SCAN relaxation (18 atoms, 192 k-points, 5 steps): 6 s on 16 vCPUs (AMD EPYC).", "r²SCAN single point with band energies (18 atoms, 196 k-points, bands at 121 k-points): 36 s on 16 vCPUs (Intel Xeon).", "r²SCAN single point with density of states (18 atoms, 108 k-points, 864-point k-mesh for the density of states): 7 s on 16 vCPUs (AMD EPYC).", "r²SCAN+SOC single point with density of states (18 atoms, 108 k-points, 864-point k-mesh for the density of states): 19 s on 16 vCPUs (AMD EPYC).", "Together these used 30 vCPU-minutes."]}}